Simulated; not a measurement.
{"formula": "CdF2", "space_group": "Fm-3m", "property": "the elastic constants, and the bulk, shear and Young's moduli, in HSE06+D3", "method": {"name": "small strains in HSE06, starting from the crystal as relaxed in HSE06+D3", "program": "dft", "run_in": "HSE06+D3", "as_run": ["The DFT code strained the relaxed crystal in HSE06+D3. Its stresses are corrected for a coarse k-mesh by runs of r²SCAN+rVV10."], "in_general": "The crystal is relaxed in HSE06, with D3 dispersion if its ground state is in HSE06+D3 or has layers, chains or molecules, and strained slightly along each independent direction, in its magnetic order. Each cell's atoms are relaxed on a coarse k-mesh, and r²SCAN's change of stress on a fine one corrects for that, except in magnetic, correlated or nearly gapless insulators. The moduli are Hill's means at 0 K. The DFT code relaxes the crystal and each strained cell's atoms, and gives the stresses. Our own scripts combine them and fit the constants."}, "notes": ["The DFT code strained the relaxed crystal in HSE06+D3. Its stresses are corrected for a coarse k-mesh by runs of r²SCAN+rVV10."], "structure": {"cell": {"a": 5.378}, "sites": [["Cd", "4a", 0, 0, 0], ["F", "8c", 0.25, 0.25, 0.25]], "relaxed_in": "HSE06+D3", "starting_structure": "a measured one from the Crystallography Open Database"}, "values": {"bulk_modulus_in_HSE06+D3_in_GPa": 110, "shear_modulus_in_HSE06+D3_in_GPa": 33, "Young's_modulus_in_HSE06+D3_in_GPa": 91}, "notes_on_the_results": {"notes": ["Elastic constants in GPa (atoms relaxed under strains of about 1%): C₁₁ = 189, C₁₂ = 70.8, C₄₄ = 22.4.", "A polycrystal, by Hill's mean: bulk modulus 110 GPa, shear modulus 33.5 GPa, Young's modulus 91.2 GPa, Poisson's ratio 0.36.", "Held at the hybrid's lattice and not its own, and with its atoms relaxed, r²SCAN+rVV10 gives a bulk modulus of 114 GPa and a shear modulus of 35.0 GPa."]}, "run_times": {"this_calculation": ["r²SCAN+rVV10 relaxation in a fixed cell for the elastic constants, 3 runs (3 atoms, 8×8×8 k-mesh): from 2 s (1 step) to 7 s (3 steps) on 4 vCPUs (Intel Xeon), summing to 16 s.", "HSE06+D3 relaxation in a fixed cell for the elastic constants, 2 runs (3 atoms, 4×4×4 k-mesh, 2 steps): 5 to 13 s each on 16 vCPUs (Intel Xeon).", "r²SCAN+rVV10 single point for the elastic constants, 4 runs (3 atoms): from 2 s (4×4×4 k-mesh) to 7 s (8×8×8 k-mesh) on 4 vCPUs (Intel Xeon), summing to 18 s.", "Together these used 7.1 vCPU-minutes."]}}